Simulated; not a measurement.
{"material": "HfO2 with Al on 3.12% of the cation sites and H on 1.56% of the anion sites, stress-free", "series": ["HfO2 with 1 Al on cation sites and 1 X on anion sites, in a cell of 32 formula units, stress-free: the element X changes", "Fluorite oxides with 1 Al on cation sites and 1 H on anion sites, in a cell of 32 formula units, stress-free: the host changes", "HfO2 with 1 X on cation sites and 1 H on anion sites, in a cell of 32 formula units, stress-free: the element X changes", "HfO2 with n Al on cation sites and n H on anion sites, in a cell of 32 formula units, stress-free: the number n changes"], "method": "Plane-wave PAW DFT in our DFT code, with static nuclei, in a neutral periodic cell of 32 formula units, Hf31AlO63H. Structures were searched with the learned potential PET-MAD, which also proposed the steps, and relaxed on r²SCAN+rVV10's forces at the k-point (¼, ¼, ¼). Values in r²SCAN, PBEsol and LDA are each relaxed again in that functional, on its own lattice, and HSE06's are single points on the r²SCAN+rVV10 structures. Energies, gaps and charges are taken on four k-points that include Γ, after a search for lower electronic states, which also tries spin in the main method, and in the others if the gap is narrow. A gap is between the last filled and the first empty level there, a defect's included. The smooth cutoff is centred at 570 eV, or 510 eV in HSE06. The cell's edges are free and its angles held, but for the monoclinic phase's own. The polar phase's long axis is a, its polar and spacer layers alternate along b, and its polar axis is c. Space groups are those of the pure oxides. Each phase was tested for a plateau by relaxing its atoms further, towards 0.001 eV/Å, and then its cell if they moved, and any fall of over 0.5 meV per formula unit was kept. The cations are in one fixed quasi-random arrangement. Coordinations are Hoppe's effective ones, with their weighted bond lengths. PET-MAD tried each compensating vacancy or guest anion on each site in turn, separately in each stress-free phase. The search for the tetragonal phase leans against forms in which Hf and Zr lose their eighth bond, and of two searches for a sevenfold phase, one that keeps it whole is preferred to one that half collapses. Two cells' levels are lined up by the mean electrostatic potential at their O atoms. There is no vibrational, surface or interface energy.", "known_errors": ["The checks against measurements give mean differences, for r²SCAN+rVV10 unless another method is named. Our marks were set beforehand. A value's is in brackets, and changes between compositions or stresses have to be within 50% of their size, with 80% going the right way.", "The polar phase's lattice constants, against measured ones of HfO2 with Ce, Y or Zr and of ZrO2: 0.6% off on 16 values (mark 1%). This met our marks.", "The HSE06 gap, against a film of Hf0.5Zr0.5O2: 6% too high on 1 value (mark 10%). This met our marks.", "The tetragonal phase's energy over the monoclinic's at 0 K, against the heats of that change in hot HfO2 and ZrO2: 28% too high on 2 values (mark 30%); the change is 98% off. This missed our marks.", "Whether the dopants with which one lab found a high remanent polarisation (Y, La, Sr, Ba, Nd, Sm and Er) favour polar over monoclinic HfO2, at 6.25%, more than those with a low one (Al, Ga, In, Mg, Co and Ni): 42 of 42 pairs go the right way. This met our marks. The order within either group wasn't tested.", "Which way HfO2's phases move with more Y, Sr, Ba, Mg or Ce, against experiment: 5 of 6 go the right way. This met our marks. The wrong one is Mg's.", "Other dopants weren't checked, nor the effects of vacancies or strain.", "VASP's r²SCAN+rVV10 differs by 6% on 23 energies (of 36 meV per formula unit on average).", "In undoped crystals, on 33 energies (of 47 meV per formula unit on average), the differences from the RPA are 6% for r²SCAN+rVV10, 33% for r²SCAN, 13% for PBEsol, 35% for LDA and 50% for HSE06.", "A doped cell's stress-free phases are searched twice, the second time harder. So a lower form may remain.", "Another quasi-random arrangement of the dopants changed 84 energies between phases by 24% on average, and 28 meV per formula unit at most."], "doubts": ["Some of these results are doubtful; see the notes after them."], "energy_over_the_polar_phase_meV_per_formula_unit": {"monoclinic (P2₁/c)": {"r²SCAN+rVV10": -38.0, "r²SCAN": -56.7, "PBEsol": -54.8, "LDA": -43.4, "HSE06": -66.7, "methods_agree_on_the_sign": "yes"}, "antipolar orthorhombic (Pbca)": {"r²SCAN+rVV10": -11.7, "r²SCAN": -7.1, "PBEsol": -9.8, "LDA": -12.2, "HSE06": -4.4, "methods_agree_on_the_sign": "yes"}, "tetragonal (P4₂/nmc)": {"r²SCAN+rVV10": 58.8, "r²SCAN": 54.4, "PBEsol": 52.6, "LDA": 53.2, "HSE06": 48.2, "methods_agree_on_the_sign": "yes"}, "non-polar orthorhombic (Pbcn)": {"r²SCAN+rVV10": 61.4, "r²SCAN": 17.5, "PBEsol": 59.3, "LDA": 117.0, "HSE06": -6.8, "methods_agree_on_the_sign": "no"}}, "lowest_of_these": {"r²SCAN+rVV10": "monoclinic", "r²SCAN": "monoclinic", "PBEsol": "monoclinic", "LDA": "monoclinic", "HSE06": "monoclinic"}, "changes": {"from": "HfO2, stress-free", "the monoclinic (P2₁/c) phase's energy over the polar phase's, in meV per formula unit": {"r²SCAN+rVV10": 6.2, "r²SCAN": 5.0, "PBEsol": 6.0, "LDA": 6.2, "HSE06": 2.6, "methods_agree_on_the_sign": "yes"}, "the antipolar orthorhombic (Pbca) phase's energy over the polar phase's, in meV per formula unit": {"r²SCAN+rVV10": 8.1, "r²SCAN": 8.9, "PBEsol": 6.9, "LDA": 6.4, "HSE06": 9.0, "methods_agree_on_the_sign": "yes"}, "the tetragonal (P4₂/nmc) phase's energy over the polar phase's, in meV per formula unit": {"r²SCAN+rVV10": -22.5, "r²SCAN": -28.3, "PBEsol": -22.7, "LDA": -15.1, "HSE06": -29.0, "methods_agree_on_the_sign": "yes"}, "the non-polar orthorhombic (Pbcn) phase's energy over the polar phase's, in meV per formula unit": {"r²SCAN+rVV10": -4.5, "r²SCAN": -2.9, "PBEsol": -3.3, "LDA": -6.0, "HSE06": -2.7, "methods_agree_on_the_sign": "yes"}, "the polar phase's gap, in eV": {"r²SCAN+rVV10": -0.25, "r²SCAN": -0.25, "PBEsol": -0.21, "LDA": -0.21, "HSE06": -0.26, "methods_agree_on_the_sign": "yes"}, "the polar phase's last filled and first empty levels, in eV": {"HSE06": [0.06, -0.21]}}, "phases": {"polar orthorhombic (Pca2₁)": {"search": "PET-MAD relaxed 91 starts, of which 91 kept this phase, and r²SCAN+rVV10 refined 18.", "r²SCAN+rVV10": {"a_b_c_A": [5.229, 5.004, 5.026], "volume_per_cation_site_A3": 32.88, "by_element": {"Al": {"coordination": 5.8, "bond_A": 1.954, "bader_charge_e": 2.6}, "Hf": {"coordination": 6.7, "bond_A": 2.126, "bader_charge_e": 2.73}, "O": {"coordination": 3.4, "bond_A": 2.12, "bader_charge_e": -1.37}, "H": {"coordination": 2.9, "bond_A": 2.045, "bader_charge_e": -0.61}}, "mean_anion_shifts_from_fluorite_A": {"tetragonal_along_a": 0.362, "polar_along_c": 0.275, "antipolar_along_c": 0.288}, "rms_shift_from_the_pure_phase_A": 0.08}, "r²SCAN": {"a_b_c_A": [5.246, 5.016, 5.042]}, "PBEsol": {"a_b_c_A": [5.226, 5.004, 5.024]}, "LDA": {"a_b_c_A": [5.179, 4.964, 4.98]}, "gap_eV": {"r²SCAN+rVV10": 4.73, "r²SCAN": 4.73, "PBEsol": 4.17, "LDA": 4.16, "HSE06": 5.88}, "lowest_sites_found": [{"what": "H", "bonded_sites": ["Al", "Hf", "Hf", "Hf"], "nearest_dopant_A": 2.2}]}, "monoclinic (P2₁/c)": {"search": "PET-MAD relaxed 91 starts, of which 91 kept this phase, and r²SCAN+rVV10 refined 14.", "r²SCAN+rVV10": {"a_b_c_A": [5.273, 5.09, 5.164], "angles_deg": [90.0, 90.0, 99.4], "volume_per_cation_site_A3": 34.18, "by_element": {"Al": {"coordination": 4.8, "bond_A": 1.904, "bader_charge_e": 2.58}, "Hf": {"coordination": 6.7, "bond_A": 2.122, "bader_charge_e": 2.72}, "O": {"coordination": 3.4, "bond_A": 2.117, "bader_charge_e": -1.37}, "H": {"coordination": 2.3, "bond_A": 2.109, "bader_charge_e": -0.63}}}, "r²SCAN": {"a_b_c_A": [5.302, 5.112, 5.163], "angles_deg": [90.0, 90.0, 99.5]}, "PBEsol": {"a_b_c_A": [5.276, 5.094, 5.16], "angles_deg": [90.0, 90.0, 99.7]}, "LDA": {"a_b_c_A": [5.221, 5.047, 5.125], "angles_deg": [90.0, 90.0, 99.7]}, "gap_eV": {"r²SCAN+rVV10": 4.56, "r²SCAN": 4.59, "PBEsol": 3.94, "LDA": 3.86, "HSE06": 5.61}, "last_filled_and_first_empty_levels'_shifts_from_the_polar_phase_eV": {"HSE06": [0.09, -0.18]}, "lowest_sites_found": [{"what": "H", "bonded_sites": ["Al", "Hf", "Hf"], "nearest_dopant_A": 2.0}]}, "antipolar orthorhombic (Pbca)": {"search": "PET-MAD relaxed 91 starts, of which 91 kept this phase, and r²SCAN+rVV10 refined 16.", "r²SCAN+rVV10": {"a_b_c_A": [5.204, 4.981, 5.031], "volume_per_cation_site_A3": 32.6, "by_element": {"Al": {"coordination": 5.7, "bond_A": 1.973, "bader_charge_e": 2.6}, "Hf": {"coordination": 6.8, "bond_A": 2.13, "bader_charge_e": 2.73}, "H": {"coordination": 3.0, "bond_A": 2.106, "bader_charge_e": -0.63}, "O": {"coordination": 3.4, "bond_A": 2.123, "bader_charge_e": -1.37}}}, "r²SCAN": {"a_b_c_A": [5.214, 4.996, 5.046]}, "PBEsol": {"a_b_c_A": [5.203, 4.981, 5.03]}, "LDA": {"a_b_c_A": [5.162, 4.939, 4.985]}, "gap_eV": {"r²SCAN+rVV10": 4.77, "r²SCAN": 4.77, "PBEsol": 4.18, "LDA": 4.15, "HSE06": 5.91}, "last_filled_and_first_empty_levels'_shifts_from_the_polar_phase_eV": {"HSE06": [-0.08, -0.05]}, "lowest_sites_found": [{"what": "H", "bonded_sites": ["Al", "Hf", "Hf", "Hf"], "nearest_dopant_A": 2.2}]}, "tetragonal (P4₂/nmc)": {"search": "PET-MAD relaxed 91 starts, of which 91 kept this phase, and r²SCAN+rVV10 refined 18.", "r²SCAN+rVV10": {"a_b_c_A": [5.196, 5.041, 5.064], "volume_per_cation_site_A3": 33.16, "by_element": {"Al": {"coordination": 4.0, "bond_A": 1.806, "bader_charge_e": 2.59}, "Hf": {"coordination": 6.5, "bond_A": 2.126, "bader_charge_e": 2.73}, "O": {"coordination": 3.2, "bond_A": 2.114, "bader_charge_e": -1.38}, "H": {"coordination": 2.1, "bond_A": 2.064, "bader_charge_e": -0.63}}, "rms_shift_from_the_pure_phase_A": 0.29, "share_of_Hf_and_Zr_with_eight_bonds_of_those_that_vacancies_allow": 0.45}, "r²SCAN": {"a_b_c_A": [5.219, 5.053, 5.077]}, "PBEsol": {"a_b_c_A": [5.189, 5.041, 5.067]}, "LDA": {"a_b_c_A": [5.131, 4.999, 5.024]}, "gap_eV": {"r²SCAN+rVV10": 4.9, "r²SCAN": 4.94, "PBEsol": 4.29, "LDA": 4.2, "HSE06": 5.99}, "last_filled_and_first_empty_levels'_shifts_from_the_polar_phase_eV": {"HSE06": [0.05, 0.16]}, "lowest_sites_found": [{"what": "H", "bonded_sites": ["Hf", "Hf", "Hf", "Hf"], "nearest_dopant_A": 5.5}]}, "non-polar orthorhombic (Pbcn)": {"search": "PET-MAD relaxed 91 starts, of which 91 kept this phase, and r²SCAN+rVV10 refined 10.", "r²SCAN+rVV10": {"a_b_c_A": [5.695, 4.897, 5.186], "volume_per_cation_site_A3": 36.16, "by_element": {"Al": {"coordination": 5.0, "bond_A": 1.895, "bader_charge_e": 2.58}, "Hf": {"coordination": 5.8, "bond_A": 2.079, "bader_charge_e": 2.74}, "O": {"coordination": 2.9, "bond_A": 2.072, "bader_charge_e": -1.38}, "H": {"coordination": 2.6, "bond_A": 2.175, "bader_charge_e": -0.66}}}, "r²SCAN": {"a_b_c_A": [5.725, 4.899, 5.205]}, "PBEsol": {"a_b_c_A": [5.698, 4.9, 5.183]}, "LDA": {"a_b_c_A": [5.626, 4.878, 5.13]}, "gap_eV": {"r²SCAN+rVV10": 5.21, "r²SCAN": 5.17, "PBEsol": 4.54, "LDA": 4.53, "HSE06": 6.24}, "last_filled_and_first_empty_levels'_shifts_from_the_polar_phase_eV": {"HSE06": [-0.18, 0.18]}, "lowest_sites_found": [{"what": "H", "bonded_sites": ["Al", "Hf", "Hf"], "nearest_dopant_A": 2.0}]}}, "r²SCAN+rVV10_structure_of_the_polar_phase": {"cell_A": [[10.458, 0.0, 0.0], [0.0, 10.008, 0.0], [0.0, 0.0, 10.052]], "fractional_positions": {"Al": "0.0326 0.9951 0.0148", "Hf": "0.0171 0.0094 0.4983; 0.9846 0.2338 0.2401; 0.9833 0.2423 0.7508; 0.0156 0.5075 0.9995; 0.0145 0.5074 0.5001; 0.9852 0.7414 0.2503; 0.9834 0.7469 0.7542; 0.2346 0.0071 0.2490; 0.2256 0.0074 0.7558; 0.2632 0.2414 0.0034; 0.2660 0.2401 0.4997; 0.2339 0.5081 0.2516; 0.2326 0.5099 0.7484; 0.2658 0.7410 0.0010; 0.2654 0.7419 0.5013; 0.5140 0.0098 0.9999; 0.5154 0.0109 0.4985; 0.4850 0.2418 0.2499; 0.4806 0.2432 0.7495; 0.5169 0.5110 0.9987; 0.5163 0.5090 0.4998; 0.4850 0.7405 0.2501; 0.4824 0.7416 0.7495; 0.7351 0.0080 0.2457; 0.7290 0.0085 0.7471; 0.7630 0.2424 0.9987; 0.7679 0.2422 0.4973; 0.7348 0.5087 0.2483; 0.7343 0.5115 0.7495; 0.7701 0.7485 0.0001; 0.7668 0.7419 0.4992", "O": "0.1341 0.1381 0.1220; 0.1180 0.1459 0.3731; 0.1323 0.1471 0.6270; 0.0887 0.1241 0.8785; 0.0674 0.4060 0.1777; 0.1844 0.4114 0.4325; 0.0647 0.4104 0.6810; 0.1797 0.4046 0.9256; 0.1336 0.6420 0.1252; 0.1169 0.6446 0.3755; 0.1324 0.6450 0.6256; 0.1163 0.6443 0.8764; 0.0660 0.9093 0.1795; 0.1841 0.9112 0.4301; 0.0664 0.9084 0.6745; 0.1824 0.9099 0.9383; 0.3841 0.1047 0.1258; 0.3681 0.1043 0.3746; 0.3816 0.1045 0.6257; 0.3589 0.1087 0.8759; 0.3153 0.3378 0.1818; 0.4345 0.3387 0.4313; 0.3153 0.3408 0.6796; 0.4331 0.3401 0.9331; 0.3840 0.6036 0.1258; 0.3672 0.6050 0.3756; 0.3825 0.6054 0.6248; 0.3664 0.6047 0.8749; 0.3168 0.8371 0.1829; 0.4349 0.8386 0.4333; 0.3134 0.8394 0.6848; 0.4343 0.8400 0.9314; 0.6334 0.1454 0.1244; 0.6188 0.1455 0.3732; 0.6317 0.1473 0.6235; 0.6134 0.1464 0.8745; 0.5668 0.4114 0.1806; 0.6839 0.4104 0.4306; 0.5652 0.4131 0.6830; 0.6847 0.4139 0.9313; 0.6349 0.6465 0.1237; 0.6181 0.6442 0.3741; 0.6324 0.6464 0.6239; 0.6177 0.6493 0.8743; 0.5661 0.9110 0.1800; 0.6845 0.9120 0.4301; 0.5650 0.9127 0.6816; 0.6860 0.9178 0.9317; 0.8899 0.0981 0.1009; 0.8690 0.1032 0.3684; 0.8820 0.1021 0.6287; 0.8159 0.3347 0.1804; 0.9351 0.3370 0.4279; 0.8152 0.3411 0.6781; 0.9301 0.3381 0.9291; 0.8845 0.6041 0.1253; 0.8669 0.6038 0.3756; 0.8834 0.6069 0.6267; 0.8674 0.6107 0.8771; 0.8154 0.8363 0.1843; 0.9345 0.8394 0.4313; 0.8137 0.8394 0.6824; 0.9357 0.8582 0.9316", "H": "0.8430 0.1299 0.8584"}}, "notes_on_the_results": {"doubts": ["The cell that is listed as tetragonal is so only on average. It has distorted with the cell's own period, and only 45% of the Hf and Zr that could have eight bonds keep them. An undistorted tetragonal phase would lie higher."]}, "run_times": ["one phase's search with PET-MAD, and its r²SCAN+rVV10 relaxations in our DFT code, 10 runs (96 atoms): 585 to 3,577 s each on 8 vCPUs (AMD EPYC, AMD EPYC 9755, Intel Xeon).", "tighter r²SCAN+rVV10 relaxations of the phases in our DFT code, 5 runs (96 atoms): 64 to 96 s each on 8 vCPUs (AMD EPYC 9755).", "r²SCAN+rVV10 single points in our DFT code, with a search for lower electronic states and Bader charges (96 atoms): 2,716 s on 8 vCPUs (AMD EPYC 9755).", "the phases, bands and saddle relaxed again in r²SCAN, in our DFT code, with steps from PET-MAD (96 atoms): 2,653 s on 8 vCPUs (AMD EPYC 9755).", "tighter r²SCAN relaxations of the phases in our DFT code (96 atoms): 380 s on 8 vCPUs (AMD EPYC 9755).", "r²SCAN single points in our DFT code, with a search for lower electronic states (96 atoms): 1,088 s on 8 vCPUs (AMD EPYC 9755).", "the phases, bands and saddle relaxed again in PBEsol, in our DFT code, with steps from PET-MAD (96 atoms): 3,409 s on 8 vCPUs (AMD EPYC 9755).", "tighter PBEsol relaxations of the phases in our DFT code (96 atoms): 374 s on 8 vCPUs (AMD EPYC 9755).", "PBEsol single points in our DFT code, with a search for lower electronic states (96 atoms): 293 s on 8 vCPUs (AMD EPYC 9755).", "the phases, bands and saddle relaxed again in LDA, in our DFT code, with steps from PET-MAD (96 atoms): 1,844 s on 8 vCPUs (AMD EPYC 9755).", "tighter LDA relaxations of the phases in our DFT code (96 atoms): 258 s on 8 vCPUs (AMD EPYC 9755).", "LDA single points in our DFT code, with a search for lower electronic states (96 atoms): 253 s on 8 vCPUs (AMD EPYC 9755).", "HSE06 single points in our DFT code, with a search for lower electronic states, 2 runs (96 atoms): 79 to 94 s each on one H100.", "r²SCAN+rVV10 single points in our DFT code, with a search for lower electronic states (96 atoms): 236 s on 8 vCPUs (AMD EPYC 9755)."]}